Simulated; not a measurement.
{"what": "the C 1s XPS line at a defect", "defect": "a dangling bond on C, backed by three C (a C on a Si site of the top layer)", "place": "1.1 Å into the 4H-SiC from interface 1, the Si face, (0001), of 4H-SiC under SiO₂", "stack": "SiO₂ on the polar faces of 4H-SiC (model 4)", "series": ["XPS lines: the dangling bonds of one stack, in a stack of SiO₂ on the polar faces of 4H-SiC (model 4)"], "model": "The clean cell has 280 atoms and is 11.1 × 11.1 Å in the plane. It repeats 15 Å of 4H-SiC and 11 Å of amorphous SiO₂, with no vacuum. In the plane the 4H-SiC has r²SCAN's lattice constant (a = 3.078 Å). The film is one small, fully bonded network of about 2.3 g/cm³, which stands in for the glass. Interface 1 has 11 Si–O bonds to the film, with one C adatom on a hollow between three Si (the H3 site) and one C atom on a Si site of the top plane. Interface 2 has six C–Si and three C–O bonds to the film. The cell is one of 48 networks that were annealed by switching bonds under a model of springs, with eight H atoms on chosen sorts of site. The learned potential PET-MAD relaxed the lowest, and r²SCAN chose among eight for a low energy, a clean gap, a small field in the channel and a usual density. The cell was aged until 47 anneals and pushes with PET-MAD proposed nothing that r²SCAN put 0.01 eV lower. r²SCAN then relaxed its atoms and its period. A real interface has many local structures, and this is only one.", "method": "XPS binding energies by ΔSCF in VASP 6.6.1, with plane waves to 420 eV and PAW potentials, in the screened hybrid HSE06, the meta-GGA r²SCAN and the GGA PBEsol, each self-consistent. A binding energy is the total energy with one core electron taken from one atom, less the ground state's, with the atoms held. The valence electrons relax about the hole. The hole is spherical and has no spin, and the other core electrons are frozen, so there are no multiplets, spin–orbit splittings, satellites or widths. The structures were relaxed beforehand in our DFT code's HSE06. The runs have the one k-point (¼, ¼, ¼). The electron leaves the cell, and the hole's periodic images are removed by this study's own solution of Komsa and Pasquarello's model, with the layers' calculated optical permittivities. That leaves a lone hole at its nearest interface, with the thick layer on each side going on for ever, and with any layer of under 8.5 Å between them as it is. No layer has free carriers. The defect has the lowest form that a search found near its site, from starts that were built by rule or proposed by learned potentials. It's named as it was built, and its bonds show what it became. Only a few of the added and near atoms have a hole. Most near ones were picked for a bond to an added atom or for the largest change of their potential in our DFT code, so they aren't typical. Each charge has the spin that a search for lower electronic states found in our DFT code, and keeps it with the hole. Of the charges that stayed at the defect, those given are up to three that HSE06 has lowest as the Fermi level crosses the gap of 4H-SiC, with the one at its top, and the neutral one of a bare O vacancy. None under −4 was tried, and those over +4 only for some impurities and added protons. The defect's own images are removed by that model too, with static permittivities, and its cell is lined up with the clean stack at the far atoms. The PAW files are C, H, O and Si_GW. VASP's warning from BRMIX comes once, as a charged cell's run starts from neutral atoms' densities, and is harmless there. Where mixing didn't settle, a run went on by direct minimisation, and any error from FEXCP is that first try's.", "known_errors": "Against measurements, this study's HSE06 values (r²SCAN's at metals) were off on average by 0.32 eV (28.4%) in 55 shifts of atoms at interfaces or defects (with the right sign in 50 of the 51 of 0.3 eV or more), 0.33 eV (12.1%) in 16 shifts between layers (with the right sign in 16 of the 16 of 0.3 eV or more) and 0.42 eV (42% of a typical shift of 1 eV) in 38 lines counted from another element's or from a metal's Fermi level. Our marks are 25% with nine right signs in ten for each of the first two groups, and 0.5 eV for the third. By those, the first misses. Without GeO₂'s values, whose miss led us to change Ge's PAW file, the first group was 0.29 eV (26.6%) off, and the first misses. 49 more measured values have no calculated one. A measured peak's assignment to a bonding is itself often inferred, and some were measured on another shell, as Ga's and Ge's 3d. As a test of the frozen core, HSE06's shifts between gas molecules were set against all-electron ΔSCF in PySCF: C 1s was, on average over 6 shifts, 0.09 eV (2%) off, mostly too large. In r²SCAN, a cell of twice the area moved six shifts in three clean stacks by up to 0.04 eV (4% of a shift of 1 eV), and a 4 × 4 mesh of k-points by up to 0.01. A shift between two layers includes this model's interface dipole. Its error can only be judged from the band offsets, which have the functional's own error too. In our DFT code's HSE06 its barrier for holes from 4H-SiC into amorphous SiO₂, at its (0001) face, is 0.30 eV (11%) under the median of 4 laboratories' measurements, which span 1.1 eV. Over this study's defects the size checks average 0.02, 0.03 and 0.07 eV at charges 0, ±1 and ±2 (about 9, 3 and 6% of the initial-state changes), though far-reaching forms have none. At ±3 and ±4, where few have one, the correction for the defect's images averages 0.4 eV (25%). No higher charge has one, so those are the least sure. ", "notes": ["An unpaired electron splits the lines of the atoms that it lies on, and the values are of the mean.", "No value is given where it wasn't run, as r²SCAN's hole had drawn electrons into an empty level. That is so in HSE06 for C169 in charge +1.", "No value is given where the hole pulls an empty level under the filled ones, and draws electrons into it, which sudden photoemission need not do. That is so in r²SCAN and PBEsol for C169 in charge +1 and C169 in charge 0."], "conventions": "A shift is positive where the binding energy is higher, and counts from a layer's mean line in the clean stack: C 1s from that of the 4H-SiC. A mean line is that of the layer's regular inner atoms, with their mean initial state and the mean screening of up to three of them. A shift's initial-state part is that of the core's Kohn–Sham level in the ground state, and its final-state part is the rest, which comes from how the hole is screened. Each binding energy is calculated as a difference from the same line in a gas, and put on an absolute scale by the measured C 1s at 290.91 eV in CH₄ (as given in Huang, J. Chem. Theory Comput., 20, 7990, 2024). A shift uses no measured value. The valence edge of 4H-SiC is its bulk's, at the layer's middle in the clean stack, in each functional's own bands, and a crystal's includes spin–orbit coupling. Its distance from this cell's last filled level is our DFT code's, with r²SCAN's for PBEsol. A measurement from the Fermi level is higher by that level's height over the edge. An IAO charge is an atom's charge in our DFT code's intrinsic atomic orbitals, in HSE06, without the hole. Atoms keep their numbers in the clean stack. A depth counts from the plane that divides two layers, which an interface's own atoms can lie on either side of. Interface 1 is the Si face, (0001), of 4H-SiC under SiO₂. Interface 2 is the C face, (000-1), of 4H-SiC under SiO₂. Added atoms follow the last. A change is an atom's binding energy with the defect, less its own in the clean stack. Places in Å count from the defect's centre, with z across the layers. A size check is what a cell of twice the area, relaxed again, would add to a line's initial-state part, going by the potential at that atom in our DFT code's HSE06. The values don't include it.", "mean_lines_of_the_clean_stack": [{"line": "C 1s", "layer": "4H-SiC", "inner_atoms": 60, "of_which_a_hole_counts_in_the_mean": 1, "shift_eV": "the zero", "C 1s binding energy from the valence edge of 4H-SiC, eV": {"HSE06": 281.5, "r²SCAN": 281.8, "PBEsol": 282.25}, "standard_deviation_of_their_initial_state_shifts_in_PBEsol_eV": 0.08, "slope_of_the_layer's_initial_state_shifts_along_z_in_PBEsol_eV_per_nm": -0.07, "part of the line that is screening by the other layers, in the continuum model, eV": 0.04}], "the_same_atoms_in_the_clean_stack": [{"atom": "C169", "place": "0.9 Å into the 4H-SiC from interface 1", "bonds_angstrom": {"H183": 1.092, "C152": 1.638, "C153": 1.638, "C155": 1.641}, "iao_charge": -0.1, "C 1s shift, eV": {"HSE06": 2.77, "r²SCAN": 2.78, "PBEsol": 2.57}, "parts_of_PBEsol's_shift_eV": {"initial_state": 2.16, "final_state": 0.41}}, {"atom": "C152", "place": "1.3 Å into the 4H-SiC from interface 1", "bonds_angstrom": {"C169": 1.638, "Si166": 1.91, "Si137": 1.923, "Si177": 1.93}, "iao_charge": -0.79, "C 1s shift, eV": {"HSE06": 0.74, "r²SCAN": 0.72, "PBEsol": 0.69}, "parts_of_PBEsol's_shift_eV": {"initial_state": 0.59, "final_state": 0.1}}], "with_the_defect": [{"charge": "+1", "net_spin_moment_mu_B": 0, "Fermi levels at which our DFT code's HSE06 has it lowest of the charges that stayed at the defect, in eV over the valence edge of 4H-SiC where that layer comes nearest, in a gap of 3.13 eV": [0.0, 1.48], "place": "1.2 Å into the 4H-SiC from interface 1", "atoms_with_a_hole": [{"atom": "C169", "which": "0.0 Å from the defect's centre", "place": "1.2 Å into the 4H-SiC from interface 1", "bonds_angstrom": {"C152": 1.52, "C153": 1.52, "C155": 1.522}, "bond_angles_degrees": [119, 119, 120], "iao_charge": 0.25, "size_check_eV": 0.0}, {"atom": "C152", "which": "1.5 Å from the defect's centre", "place": "1.3 Å into the 4H-SiC from interface 1", "bonds_angstrom": {"C169": 1.52, "Si166": 1.954, "Si177": 1.973, "Si137": 2.014}, "iao_charge": -0.75, "C 1s shift, eV": {"HSE06": 1.76, "r²SCAN": 1.71, "PBEsol": 1.56}, "parts_of_PBEsol's_shift_eV": {"initial_state": 1.6, "final_state": -0.04}, "change_eV": {"HSE06": 1.02, "r²SCAN": 0.99, "PBEsol": 0.87}, "parts_of_PBEsol's_change_eV": {"initial_state": 1.02, "final_state": -0.15}, "size_check_eV": 0.0}], "near_atoms_angstrom": {"C169": [0.0, 0.0, 0.0], "C153": [-1.09, 1.04, -0.16], "C152": [-0.36, -1.47, -0.11], "C155": [1.46, 0.42, -0.11], "Si137": [-0.42, -1.69, -2.11], "Si140": [1.68, 0.49, -2.1], "C124": [0.01, 0.01, -2.76], "Si138": [-1.26, 1.22, -2.13], "Si173": [2.02, 2.22, 0.39], "Si170": [-0.83, 2.89, 0.38], "Si166": [-2.14, -2.14, 0.37], "Si167": [-2.93, 0.69, 0.47], "Si177": [0.86, -2.9, 0.48], "Si172": [2.95, -0.74, 0.52], "C154": [2.57, -2.46, -0.12], "C158": [0.82, 3.47, -0.24], "C151": [-3.45, -0.96, -0.24]}, "PBEsol's initial-state changes of the near atoms' lines, with no hole, eV": {"C169 1s": 1.95, "C153 1s": 0.99, "C152 1s": 1.02, "C155 1s": 1.0, "Si137 2p": 0.82, "Si140 2p": 0.81, "C124 1s": 0.57, "Si138 2p": 0.8, "Si173 2p": 0.58, "Si170 2p": 0.58, "Si166 2p": 0.59, "Si167 2p": 0.59, "Si177 2p": 0.56, "Si172 2p": 0.56, "C154 1s": 0.41, "C158 1s": 0.42, "C151 1s": 0.42}}, {"charge": "0", "net_spin_moment_mu_B": 1, "hirshfeld_spins_in_dft's_HSE06": {"C169": 0.57}, "Fermi levels at which our DFT code's HSE06 has it lowest of the charges that stayed at the defect, in eV over the valence edge of 4H-SiC where that layer comes nearest, in a gap of 3.13 eV": [1.48, 3.13], "place": "1.1 Å into the 4H-SiC from interface 1", "atoms_with_a_hole": [{"atom": "C169", "which": "0.0 Å from the defect's centre", "place": "1.1 Å into the 4H-SiC from interface 1", "bonds_angstrom": {"C153": 1.575, "C152": 1.575, "C155": 1.578}, "bond_angles_degrees": [117, 118, 118], "iao_charge": 0.01, "C 1s shift, eV": {"HSE06": 2.4}, "change_eV": {"HSE06": -0.37}, "size_check_eV": 0.0}, {"atom": "C152", "which": "1.6 Å from the defect's centre", "place": "1.3 Å into the 4H-SiC from interface 1", "bonds_angstrom": {"C169": 1.575, "Si166": 1.917, "Si177": 1.938, "Si137": 1.947}, "iao_charge": -0.78, "C 1s shift, eV": {"HSE06": 0.87, "r²SCAN": 0.86, "PBEsol": 0.83}, "parts_of_PBEsol's_shift_eV": {"initial_state": 0.74, "final_state": 0.09}, "change_eV": {"HSE06": 0.13, "r²SCAN": 0.14, "PBEsol": 0.14}, "parts_of_PBEsol's_change_eV": {"initial_state": 0.16, "final_state": -0.02}, "size_check_eV": -0.01}], "near_atoms_angstrom": {"C169": [0.0, 0.0, 0.0], "C153": [-1.12, 1.07, -0.27], "C152": [-0.37, -1.51, -0.24], "C155": [1.5, 0.43, -0.23], "Si140": [1.69, 0.49, -2.16], "Si137": [-0.42, -1.7, -2.18], "Si138": [-1.26, 1.22, -2.2], "C124": [0.01, 0.0, -2.84], "Si173": [2.03, 2.2, 0.29], "Si170": [-0.84, 2.88, 0.27], "Si167": [-2.91, 0.7, 0.36], "Si166": [-2.11, -2.14, 0.27], "Si177": [0.83, -2.9, 0.37], "Si172": [2.94, -0.71, 0.41], "O233": [1.87, 2.33, 1.92], "C154": [2.57, -2.45, -0.22], "O225": [-2.91, 0.44, 2.0]}, "PBEsol's initial-state changes of the near atoms' lines, with no hole, eV": {"C169 1s": 0.0, "C153 1s": 0.16, "C152 1s": 0.16, "C155 1s": 0.16, "Si140 2p": 0.1, "Si137 2p": 0.1, "Si138 2p": 0.1, "C124 1s": 0.03, "Si173 2p": 0.05, "Si170 2p": 0.05, "Si167 2p": 0.05, "Si166 2p": 0.05, "Si177 2p": 0.05, "Si172 2p": 0.05, "O233 1s": -0.02, "C154 1s": 0.02, "O225 1s": -0.03}}], "agreement_of_the_functionals_on_the_changes": {"margin": 0.1, "all methods": {"on_each_atom's_sign": {"agree": 2, "disagree": 0}, "on_each_pair's_order": {"agree": 1, "disagree": 0}}, "r²SCAN against HSE06": {"on_each_atom's_sign": {"agree": 2, "disagree": 0}, "on_each_pair's_order": {"agree": 1, "disagree": 0}, "mean_difference": -0.01, "mean_absolute_difference_as_percent_of_the_mean_size": 3.5, "mean_absolute_difference_in_changes_between_atoms_as_percent_of_their_mean_size": 4.5}, "PBEsol against HSE06": {"on_each_atom's_sign": {"agree": 2, "disagree": 0}, "on_each_pair's_order": {"agree": 1, "disagree": 0}, "mean_difference": -0.07, "mean_absolute_difference_as_percent_of_the_mean_size": 13.9, "mean_absolute_difference_in_changes_between_atoms_as_percent_of_their_mean_size": 18.0}}, "median minutes for one hole on 32 CPUs, with each functional starting from the last one's orbitals": {"PBEsol": 3.7, "r²SCAN": 5.5, "HSE06": 23.7}, "run_times": ["single points of the ground state in VASP, in PBEsol, then r²SCAN, then HSE06, 3 runs (279 to 280 atoms): 1,542 to 3,828 s each on 32 vCPUs (AMD EPYC).", "single points with a core hole in VASP, in PBEsol, then r²SCAN, then HSE06, 6 runs (279 to 280 atoms): 1,014 to 3,410 s each on 32 vCPUs (AMD EPYC, Intel Xeon).", "single points with a core hole in VASP, in PBEsol, then r²SCAN, 2 runs (279 atoms): 1,150 to 1,774 s each on 32 vCPUs (AMD EPYC)."]}